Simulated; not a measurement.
{"formula": "La3AlO", "space_group": "Pm-3m", "property": "surface energy and work function", "of": {"face": "(1 1 1)", "terminations": ["O, with La3Al at 1.45 Å beneath it as cut", "La3Al, with O at 1.45 Å beneath it as cut"]}, "method": {"name": "r²SCAN+rVV10 on a slab", "program": "dft", "known_error": "In our r²SCAN tests, work functions were 0.2 eV too low on average and up to 0.7 (37 faces of 16 crystals), and five elements' mean surface energies within 21% of measurement; compounds' are untested."}, "notes": ["The surface stress is rough: in our test on one face of a metal, it went from 0.8 to 1.9 N/m with the mesh and the thickness.", "The cut breaks 13.8 La–Al (3.55 Å), 13.8 La–La (3.55 Å) and 6.9 La–O (2.51 Å) bonds per nm², for the two new faces together.", "The slab's two sides differ, so its energy and stress are their means, and any pair of numbers is in the order of the terminations.", "The slab is bare and stoichiometric. A learned potential (PET-OMat) chose its cut and starting positions, from which r²SCAN+rVV10 relaxed it, with its middle held. A reconstruction may have been missed, and no other thickness was tried."], "structure": {"cell": {"a": 5.018}, "sites": [["La", "3c", 0, 0.5, 0.5], ["Al", "1a", 0, 0, 0], ["O", "1b", 0.5, 0.5, 0.5]], "relaxed_in": "r²SCAN+rVV10", "starting_structure": "a calculated one from the Materials Project", "slab": {"atoms": 20, "thickness_A": 11.6, "surface_cell": {"a": 7.1, "b": 7.1, "gamma": 60.0}}}, "values": {"mean_surface_energy_J_per_m2": 1.23, "work_function_eV": [3.5, 3.12], "mean_tensile_surface_stress_averaged_over_directions_N_per_m": 0.5, "outer_atoms_move_out_from_slab_middle_A": [{"O": -0.4}, {"Al": -0.21, "La": 0.04}]}, "ground_state": {"method": "r²SCAN+rVV10", "program": "dft", "energy_above_hull_meV_per_atom": 0, "magnetic_order": "none"}, "notes_on_the_results": {"notes": ["Another cut of this face gives 1.22 J/m²."]}, "run_times": {"this_property": ["The learned potential PET-OMat, first guess at the structure, which DFT may not use (5 atoms): 8 s on 4 vCPUs (AMD EPYC).", "The learned potential PET-OMat, screening and relaxations of candidate slabs, 3 runs (at most 96 atoms): from 39 s (1 face) to 2.1 min (7 faces) on 16 vCPUs, summing to 3.7 min.", "r²SCAN+rVV10 relaxation in a fixed cell (15 atoms, 64 k-points, cell with vacuum, 5 steps): 36 s on 4 vCPUs (AMD EPYC 9R45).", "r²SCAN+rVV10 relaxation in a fixed cell (40 atoms, 18 k-points, cell with vacuum, 5 steps): 44 s on 16 vCPUs (Intel Xeon 6975P-C).", "r²SCAN+rVV10 single point, 4 runs: from 17 s (5 atoms, 1,573 k-points) to 2.0 min (10 atoms, 920 k-points) on 4 vCPUs, summing to 3.8 min.", "r²SCAN+rVV10 single point (40 atoms, 40 k-points, cell with vacuum): 65 s on 16 vCPUs (AMD EPYC).", "r²SCAN+rVV10 relaxation in a fixed cell, 3 runs (cell with vacuum): from 27 s (20 atoms, 36 k-points, 4 steps) to 54 s (30 atoms, 24 k-points, 6 steps) on 16 vCPUs (AMD EPYC), summing to 1.9 min.", "r²SCAN+rVV10 single point, 3 runs (cell with vacuum): from 22 s (20 atoms, 64 k-points) to 50 s (30 atoms, 48 k-points) on 16 vCPUs (AMD EPYC), summing to 1.7 min.", "r²SCAN+rVV10 single point, 2 runs (5 atoms): 31 s (1,472 k-points) and 34 s (1,672 k-points) on 4 vCPUs (AMD EPYC).", "Together these used 2.8 vCPU-hours.", "These runs were for 5 cuts of its faces together."]}}